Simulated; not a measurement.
{"formula": "Rb2KAlP2", "space_group": "Ibam", "property": "electric field gradients and quadrupole couplings", "method": {"name": "r²SCAN+rVV10", "program": "dft", "known_error": "In our tests on 74 crystals, 83 quadrupole couplings of various elements lay typically 10% from the measured ones, and within 25% four times in five, though small ones can be far off."}, "notes": ["The gradients are for atoms at rest. Vzz is the tensor's principal value of largest size. A coupling is the size of eQVzz/h, for the isotope's tabulated quadrupole moment Q (Stone, IAEA, INDC(NDS)-0833, 2021).", "The remaining notes are on the crystal's structure and ground state.", "The gap in r²SCAN+rVV10 is typically 20 to 30% too narrow, by our tests."], "caution": "Some of these results are doubtful; see the notes after them.", "structure": {"cell": {"a": 7.476, "b": 14.751, "c": 6.467}, "sites": [["Rb", "8j", 0.2312, 0.3214, 0], ["K", "4a", 0, 0, 0.25], ["Al", "4b", 0.5, 0, 0.25], ["P", "8j", 0.1759, 0.5869, 0]], "relaxed_in": "r²SCAN+rVV10", "starting_structure": "a calculated one, made by putting other elements into a structure from the Materials Project or the Crystallography Open Database and relaxing it with the learned potential PET-OMat"}, "values": {"sites": {"Rb": {"Vzz_1e21_V_per_m2": -6.25, "asymmetry": 0.84, "isotope": "87Rb", "quadrupole_coupling_size_MHz": 20.2, "highest_NQR_line_MHz": 11.2}, "K": {"Vzz_1e21_V_per_m2": -4.64, "asymmetry": 0.23, "isotope": "39K", "quadrupole_coupling_size_MHz": 6.77, "highest_NQR_line_MHz": 3.42}, "Al": {"Vzz_1e21_V_per_m2": -0.32, "asymmetry": 0.66, "Vzz_axis": "along c", "isotope": "27Al", "quadrupole_coupling_size_MHz": 1.14, "highest_NQR_line_MHz": 0.319}, "P": {"Vzz_1e21_V_per_m2": -3.75, "asymmetry": 0.01}}}, "ground_state": {"method": "r²SCAN+rVV10", "program": "dft", "energy_above_hull_meV_per_atom": 0, "magnetic_order": "none"}, "notes_on_the_results": {"notes": ["By Löwdin's projections, Al's p orbital along the axis of Vzz holds 0.58 electrons, and the two across it 0.67 each on average. These counts move charge from anions to cations, so they compare only between sites with like neighbours, and to about 0.03 electron. In our tests an imbalance of under 0.2 electron followed the gradient poorly.", "Where the asymmetry is near 1, Vzz's sign and axis say little."]}, "run_times": {"this_property": ["r²SCAN+rVV10 single point with electric field gradients (12 atoms, 120 k-points): 40 s on 4 vCPUs (Intel Xeon).", "r²SCAN+rVV10 single point (12 atoms, 120 k-points): 59 s on 4 vCPUs (Intel Xeon).", "Together these used 6.6 vCPU-minutes."]}}